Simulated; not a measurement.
{"material": "Hf0.5Zr0.5O2 with Sc on 6.25% of the cation sites and W on 3.12% of the cation sites, stress-free", "series": ["Hf0.5Zr0.5O2 with 2 X on cation sites and 1 W on cation sites, in a cell of 32 formula units, stress-free: the element X changes", "Fluorite oxides with 2 Sc on cation sites and 1 W on cation sites, in a cell of 32 formula units, stress-free: the host changes", "Hf0.5Zr0.5O2 with 2n Sc on cation sites and n W on cation sites, in a cell of 32 formula units, stress-free: the number n changes"], "method": "Plane-wave PAW DFT in our DFT code, with static nuclei, in a neutral periodic cell of 32 formula units, Zr15Hf14Sc2WO64. Structures were searched with the learned potential PET-MAD, which also proposed the steps, and relaxed on r²SCAN+rVV10's forces at the k-point (¼, ¼, ¼). Values in r²SCAN, PBEsol and LDA are each relaxed again in that functional, on its own lattice, and HSE06's are single points on the r²SCAN+rVV10 structures. Energies, gaps and charges are taken on four k-points that include Γ, after a search for lower electronic states, which also tries spin in the main method, and in the others if the gap is narrow. A gap is between the last filled and the first empty level there, a defect's included. The smooth cutoff is centred at 570 eV, or 510 eV in HSE06. The cell's edges are free and its angles held. The polar phase's long axis is a, its polar and spacer layers alternate along b, and its polar axis is c. Space groups are those of the pure oxides. The starting state was tested for a plateau by relaxing its atoms further, towards 0.001 eV/Å, and then its cell if they moved, and any fall of over 0.5 meV per formula unit was kept. The reversed states and any minimum on a route weren't tested so. The cations are in one fixed quasi-random arrangement. Coordinations are Hoppe's effective ones, with their weighted bond lengths. The dopants' and vacancies' sites aren't searched again in the reversed state, so it can differ in energy. Uniform reversal is a climbing elastic band on which the rows of anions along c are held in step, as is the ions' net shift along a and b. The atoms are otherwise free. A barrier is its top over the starting state. That top wasn't tested for a second unstable direction, so a lower way may lie beside it. The polarisation is half the charge that a reversal moves along c, by Berry phases. Those phases, and the images' and the reversed state's energies, are at (¼, ¼, ¼). The steepest slope is the field along c at which the band's own path would run downhill throughout. Nothing is relaxed in a field, so it only estimates the intrinsic coercive field. Real films switch by nuclei and moving walls, at lower fields. The free path holds no atoms, and its barrier depends on the cell's size. It was searched with PET-MAD, on which its way between the saddles rests. The other methods have only the saddle that is highest in the main one.", "known_errors": ["The checks against measurements give mean differences, for r²SCAN+rVV10 unless another method is named. Our marks were set beforehand. A value's is in brackets, and changes between compositions or stresses have to be within 50% of their size, with 80% going the right way.", "The polarisation by the tetragonal route, against spontaneous ones inferred from Y-doped HfO2 films: 12% off on 3 values (mark 20%). This met our marks.", "That polarisation, against √3 times the remanent one of (111) HfO2 films with Ce, Y or Zr: 2.1 times as large on 5 values (mark 20%); the changes are 46% off; 2 of 2 go the right way. This missed our marks. A remanent value counts only the part of a film that is polar and switches.", "The steepest slope of a uniform reversal's energy against its polarisation, on the route where it's least, against the coercive fields along c of (111) HfO2 films with Ce, Y or Zr: 7.7 times as large on 5 values (mark 50%). This missed our marks. Films switch by nuclei and moving walls.", "Barriers have no measured values. Other dopants weren't checked, nor the effects of vacancies or strain.", "VASP's r²SCAN+rVV10 differs by 4% on 22 barriers (of 74 meV per formula unit on average).", "In undoped crystals, on 24 barriers (of 106 meV per formula unit on average), the differences from the RPA are 5% for r²SCAN+rVV10, 7% for r²SCAN, 5% for PBEsol, 9% for LDA and 12% for HSE06.", "The free path is searched twice, the second time harder, and the lower sound one is kept. ", "Our DFT code warns that the Berry phases' mesh is coarse, but 2×2×4 k-points changed 15 polarisations by 0.3% at most.", "Another quasi-random arrangement of the dopants changed 48 uniform barriers by 11% on average, and 37 meV per formula unit at most."], "starting_state": {"r²SCAN+rVV10": {"a_b_c_A": [5.247, 5.029, 5.058], "volume_per_cation_site_A3": 33.37, "by_element": {"Sc": {"coordination": 6.5, "bond_A": 2.149, "bader_charge_e": 2.13}, "Hf": {"coordination": 6.7, "bond_A": 2.13, "bader_charge_e": 2.73}, "Zr": {"coordination": 6.7, "bond_A": 2.143, "bader_charge_e": 2.69}, "W": {"coordination": 6.2, "bond_A": 1.966, "bader_charge_e": 3.14}, "O": {"coordination": 3.4, "bond_A": 2.126, "bader_charge_e": -1.34}}, "mean_anion_shifts_from_fluorite_A": {"tetragonal_along_a": 0.357, "polar_along_c": 0.284, "antipolar_along_c": 0.284}}, "gap_eV": {"r²SCAN+rVV10": 2.93, "HSE06": 3.99}}, "uniform_reversal": {"by the tetragonal structure": {"motion": "The threefold oxygens go back through their fluorite sites, and the same layers end polar.", "barrier_meV_per_formula_unit": {"r²SCAN+rVV10": 57.7, "r²SCAN": 54.8, "PBEsol": 55.2, "LDA": 54.0, "HSE06": 53.6}, "polarisation_uC_per_cm2": {"r²SCAN+rVV10": 53.6, "r²SCAN": 51.3, "PBEsol": 54.0, "LDA": 56.5}, "steepest_slope_as_a_field_there_and_back_MV_per_cm": {"r²SCAN+rVV10": [13.9, 13.6], "r²SCAN": [12.2, 12.0], "PBEsol": [14.1, 13.6], "LDA": [14.0, 13.5]}, "reversed_state's_energy_meV_per_formula_unit": {"r²SCAN+rVV10": -1.0, "r²SCAN": -0.7, "PBEsol": -0.9, "LDA": -1.3}, "r²SCAN+rVV10": {"band": "It began as a straight one by the undistorted tetragonal structure, since a band by way of the relaxed tetragonal minimum was higher.", "anions'_mean_travel_against_the_cations_A": 0.569, "effective_charge_of_an_anion_over_that_travel_e": -1.96, "images": {"charge_switched_uC_per_cm2": [0.0, 7.4, 14.4, 22.5, 34.2, 42.4, 54.5, 64.5, 72.6, 84.6, 92.9, 100.0, 107.2], "energy_meV_per_formula_unit": [0.0, 7.7, 26.1, 47.3, 57.6, 55.2, 51.9, 53.6, 55.5, 45.7, 24.8, 6.6, -1.0], "largest_force_left_eV_per_A": 0.06}}, "top": {"r²SCAN+rVV10": {"a_b_c_A": [5.223, 5.065, 5.064], "volume_per_cation_site_A3": 33.49, "by_element": {"Sc": {"coordination": 6.2, "bond_A": 2.15, "bader_charge_e": 2.14}, "Hf": {"coordination": 6.3, "bond_A": 2.122, "bader_charge_e": 2.73}, "Zr": {"coordination": 6.4, "bond_A": 2.14, "bader_charge_e": 2.69}, "W": {"coordination": 4.8, "bond_A": 1.887, "bader_charge_e": 3.12}, "O": {"coordination": 3.1, "bond_A": 2.119, "bader_charge_e": -1.34}}, "mean_anion_shifts_from_fluorite_A": {"tetragonal_along_a": 0.301, "polar_along_c": 0.094, "antipolar_along_c": 0.075}}, "gap_eV": {"r²SCAN+rVV10": 3.21, "HSE06": 4.27}}}, "with the layers changing roles": {"motion": "The spacer layers turn polar as the polar ones turn into spacers. Halfway is the Pbcn structure, or the tetragonal one where the antipolar shift vanishes.", "barrier_meV_per_formula_unit": {"r²SCAN+rVV10": 86.5, "r²SCAN": 59.4, "PBEsol": 86.1, "HSE06": 44.6}, "HSE06_along_the_band": {"about": "The r²SCAN+rVV10 top is image 8, where the start is 0. HSE06 was run on each inner image whose r²SCAN+rVV10 energy over the start is positive and exceeds 80% of HSE06's at that top, and its highest counts as its top. Its own path wasn't relaxed.", "energy_by_image_meV_per_formula_unit": {"2": 22.6, "3": 35.9, "4": 30.2, "5": 16.1, "6": 5.1, "7": 20.3, "8": 40.2, "9": 44.6, "10": 30.2}}, "another_way": "In r²SCAN+rVV10 this band keeps an antipolar shift halfway, as the Pbcn structure does. A second band to the same state, begun by the tetragonal structure, has a barrier of 57.7 meV per formula unit. So this route's other values aren't for the lowest way to that state.", "polarisation_uC_per_cm2": {"r²SCAN+rVV10": 53.5, "r²SCAN": 51.2, "PBEsol": 54.0, "LDA": 56.4}, "steepest_slope_as_a_field_there_and_back_MV_per_cm": {"r²SCAN+rVV10": [13.7, 14.6], "r²SCAN": [14.3, 11.1], "PBEsol": [13.6, 14.4]}, "reversed_state's_energy_meV_per_formula_unit": {"r²SCAN+rVV10": 1.5, "r²SCAN": 1.8, "PBEsol": 1.4, "LDA": 0.8}, "no_field": "In LDA the band takes another way, or is too irregular for one.", "antipolar_shift_near_halfway_A": {"r²SCAN+rVV10": 0.38, "r²SCAN": 0.39, "PBEsol": 0.38, "LDA": 0.0}, "r²SCAN+rVV10": {"anions'_mean_travel_against_the_cations_A": 0.568, "effective_charge_of_an_anion_over_that_travel_e": -1.96, "images": {"charge_switched_uC_per_cm2": [0.0, 10.2, 21.4, 32.6, 43.0, 48.3, 53.1, 57.3, 64.5, 73.5, 84.4, 96.2, 107.0], "energy_meV_per_formula_unit": [0.0, 13.3, 42.6, 70.2, 80.8, 77.6, 74.3, 80.1, 86.6, 77.7, 49.5, 15.6, 1.5], "largest_force_left_eV_per_A": 0.06}}, "top": {"r²SCAN+rVV10": {"a_b_c_A": [5.529, 5.009, 5.133], "volume_per_cation_site_A3": 35.54, "by_element": {"Sc": {"coordination": 5.9, "bond_A": 2.113, "bader_charge_e": 2.14}, "Hf": {"coordination": 5.7, "bond_A": 2.078, "bader_charge_e": 2.73}, "Zr": {"coordination": 5.7, "bond_A": 2.098, "bader_charge_e": 2.7}, "W": {"coordination": 5.5, "bond_A": 1.906, "bader_charge_e": 3.17}, "O": {"coordination": 2.8, "bond_A": 2.079, "bader_charge_e": -1.35}}, "mean_anion_shifts_from_fluorite_A": {"tetragonal_along_a": 0.487, "polar_along_c": -0.068, "antipolar_along_c": 0.308}}, "gap_eV": {"r²SCAN+rVV10": 3.36, "HSE06": 4.43}}}, "across the cation planes": {"motion": "The threefold oxygens go on through a plane of cations, by the Pbcm structure. That moves charge the opposite way to the other two routes.", "barrier_meV_per_formula_unit": {"r²SCAN+rVV10": 148.0, "r²SCAN": 161.1, "PBEsol": 151.1, "LDA": 147.3, "HSE06": 180.1}, "polarisation_uC_per_cm2": {"r²SCAN+rVV10": 67.9, "r²SCAN": 69.6, "PBEsol": 67.8, "LDA": 67.3}, "steepest_slope_as_a_field_there_and_back_MV_per_cm": {"r²SCAN+rVV10": [15.7, 15.7], "r²SCAN": [16.7, 16.6], "PBEsol": [16.3, 16.2], "LDA": [16.4, 16.4]}, "reversed_state's_energy_meV_per_formula_unit": {"r²SCAN+rVV10": 2.3, "r²SCAN": 2.6, "PBEsol": 2.3, "LDA": 1.7}, "r²SCAN+rVV10": {"anions'_mean_travel_against_the_cations_A": 0.697, "effective_charge_of_an_anion_over_that_travel_e": -2.03, "images": {"charge_switched_uC_per_cm2": [0.0, 8.5, 19.4, 33.3, 49.8, 68.1, 86.0, 102.2, 115.9, 127.0, 135.9], "energy_meV_per_formula_unit": [0.0, 9.3, 39.1, 84.3, 129.1, 148.0, 130.0, 87.2, 42.6, 12.5, 2.3], "largest_force_left_eV_per_A": 0.04}}, "top": {"r²SCAN+rVV10": {"a_b_c_A": [5.271, 4.98, 4.96], "volume_per_cation_site_A3": 32.55, "by_element": {"Sc": {"coordination": 5.8, "bond_A": 2.119, "bader_charge_e": 2.12}, "Hf": {"coordination": 6.2, "bond_A": 2.118, "bader_charge_e": 2.72}, "Zr": {"coordination": 6.2, "bond_A": 2.126, "bader_charge_e": 2.68}, "W": {"coordination": 5.7, "bond_A": 1.928, "bader_charge_e": 3.12}, "O": {"coordination": 3.0, "bond_A": 2.099, "bader_charge_e": -1.34}}, "mean_anion_shifts_from_fluorite_A": {"tetragonal_along_a": 0.367, "polar_along_c": 0.619, "antipolar_along_c": 0.619}}, "gap_eV": {"r²SCAN+rVV10": 2.9, "HSE06": 3.89}}}}, "easiest_uniform_route": {"r²SCAN+rVV10": "by the tetragonal structure or with the layers changing roles (within 2 meV)", "note": "r²SCAN+rVV10 counts the second band with the layers changing roles. The other methods have only the first bands."}, "lowest_free_path_found": {"search": "PET-MAD relaxed 14 paths, towards 3 reversed states. The one that was kept, by its r²SCAN+rVV10 top, began as the route by the tetragonal structure, taken as a moving front. It has 2 high summits in PET-MAD, of which r²SCAN+rVV10 refined 1. No path began from the second, lower band with the layers changing roles, which might have led to a lower one.", "barrier_meV_per_formula_unit": {"r²SCAN+rVV10": 45.3, "r²SCAN": 41.7, "PBEsol": 43.7, "LDA": 42.7, "HSE06": 38.6}, "r²SCAN+rVV10": {"barrier_eV_per_cell": 1.45, "barrier_over_the_lowest_uniform_one": 0.79, "rows_of_oxygen_at_the_top": {"under a fifth of the way": 0, "on their way": 6, "over four fifths of the way": 2}}, "top": {"r²SCAN+rVV10": {"a_b_c_A": [5.233, 5.068, 5.071], "volume_per_cation_site_A3": 33.62, "by_element": {"Sc": {"coordination": 6.3, "bond_A": 2.15, "bader_charge_e": 2.14}, "Hf": {"coordination": 6.4, "bond_A": 2.122, "bader_charge_e": 2.73}, "Zr": {"coordination": 6.3, "bond_A": 2.135, "bader_charge_e": 2.69}, "W": {"coordination": 5.2, "bond_A": 1.887, "bader_charge_e": 3.14}, "O": {"coordination": 3.1, "bond_A": 2.116, "bader_charge_e": -1.34}}, "mean_anion_shifts_from_fluorite_A": {"tetragonal_along_a": 0.316, "polar_along_c": -0.102, "antipolar_along_c": -0.09}}, "gap_eV": {"r²SCAN+rVV10": 3.46, "HSE06": 4.53}}}, "changes": {"from": "Hf0.5Zr0.5O2, stress-free", "the barrier to uniform reversal by the tetragonal structure, in meV per formula unit": {"r²SCAN+rVV10": -4.5, "r²SCAN": -6.3, "PBEsol": -4.0, "LDA": -2.9, "HSE06": -5.8, "methods_agree_on_the_sign": "yes"}, "the barrier to uniform reversal with the layers changing roles, in meV per formula unit": {"r²SCAN+rVV10": -11.8, "r²SCAN": -10.7, "PBEsol": -11.2, "HSE06": -9.7, "methods_agree_on_the_sign": "yes among these, but there is no value in LDA"}, "the barrier to uniform reversal across the cation planes, in meV per formula unit": {"r²SCAN+rVV10": -0.2, "r²SCAN": -0.7, "PBEsol": -1.3, "LDA": -1.0, "HSE06": -1.4, "methods_agree_on_the_sign": "too close to tell"}, "the barrier on the lowest free path found, in meV per formula unit": {"methods_agree_on_the_sign": "yes", "note": "The two paths lead to different reversed states, by different routes, which the methods can rank differently."}, "the polarisation that reverses by the tetragonal structure, in μC/cm²": {"r²SCAN+rVV10": -0.2, "r²SCAN": -0.7, "PBEsol": -0.5, "LDA": -0.2, "methods_agree_on_the_sign": "too close to tell"}, "the polarisation that reverses across the cation planes, in μC/cm²": {"r²SCAN+rVV10": 0.6, "r²SCAN": 1.1, "PBEsol": 0.8, "LDA": 0.6, "methods_agree_on_the_sign": "yes"}}, "r²SCAN+rVV10_structure_at_the_top_by_the_tetragonal_structure": {"cell_A": [[10.446, 0.0, 0.0], [0.0, 10.13, 0.0], [0.0, 0.0, 10.128]], "fractional_positions": {"Sc": "0.0065 0.0043 0.0097; 0.5063 0.4905 0.5167", "Hf": "0.0088 0.0060 0.5113; 0.9990 0.2467 0.7609; 0.0022 0.5056 0.5147; 0.9885 0.7558 0.2616; 0.2608 0.2467 0.5105; 0.2515 0.7483 0.5121; 0.5051 0.2456 0.2735; 0.4969 0.2465 0.7612; 0.5062 0.5078 0.0119; 0.5047 0.7468 0.2639; 0.7480 0.9996 0.7665; 0.7563 0.2423 0.0087; 0.7563 0.2470 0.5194; 0.7572 0.7499 0.0110", "Zr": "0.9859 0.2476 0.2592; 0.0003 0.5041 0.0078; 0.9950 0.7524 0.7664; 0.2384 0.0096 0.2572; 0.2453 0.0009 0.7611; 0.2559 0.2438 0.0030; 0.2470 0.5019 0.7591; 0.2611 0.7566 0.0114; 0.5043 0.0044 0.0169; 0.5026 0.9923 0.5138; 0.4929 0.7412 0.7578; 0.7468 0.0021 0.2643; 0.7403 0.5006 0.2663; 0.7456 0.4990 0.7638; 0.7513 0.7462 0.5179", "W": "0.2335 0.5075 0.2599", "O": "0.1436 0.1455 0.1411; 0.1034 0.1418 0.3915; 0.1509 0.1277 0.6369; 0.1102 0.1356 0.8877; 0.0788 0.4065 0.1693; 0.1691 0.3976 0.3951; 0.0972 0.3787 0.6424; 0.1568 0.3883 0.9038; 0.1575 0.6323 0.1480; 0.0954 0.6338 0.3865; 0.1461 0.6275 0.6370; 0.1042 0.6351 0.8938; 0.0945 0.8853 0.1542; 0.1604 0.8920 0.4062; 0.0939 0.8822 0.6501; 0.1575 0.8854 0.9008; 0.3959 0.1407 0.1379; 0.3534 0.1061 0.3928; 0.4003 0.1198 0.6384; 0.3572 0.1156 0.8883; 0.3192 0.3918 0.1564; 0.4094 0.3508 0.4083; 0.3448 0.3614 0.6559; 0.4104 0.3634 0.9064; 0.4004 0.6296 0.1402; 0.3322 0.6035 0.3797; 0.3933 0.6172 0.6350; 0.3539 0.6169 0.8918; 0.3479 0.8827 0.1486; 0.4095 0.8433 0.4102; 0.3433 0.8653 0.6503; 0.4095 0.8634 0.9025; 0.6474 0.1336 0.1405; 0.6039 0.1187 0.3902; 0.6508 0.1238 0.6397; 0.6053 0.1355 0.8906; 0.5755 0.3922 0.1598; 0.6582 0.3686 0.3970; 0.6010 0.3752 0.6533; 0.6598 0.3907 0.9116; 0.6504 0.6328 0.1385; 0.5956 0.6195 0.3877; 0.6463 0.6262 0.6423; 0.6042 0.6361 0.8913; 0.5929 0.8881 0.1568; 0.6552 0.8755 0.4007; 0.5953 0.8787 0.6549; 0.6590 0.8924 0.9105; 0.8934 0.1168 0.1386; 0.8538 0.1230 0.3915; 0.9022 0.1198 0.6395; 0.8564 0.1220 0.8847; 0.8337 0.3634 0.1517; 0.9095 0.3692 0.4048; 0.8483 0.3659 0.6535; 0.9087 0.3640 0.9015; 0.9013 0.6227 0.1383; 0.8478 0.6222 0.3906; 0.8979 0.6197 0.6411; 0.8533 0.6190 0.8901; 0.8391 0.8609 0.1574; 0.9074 0.8721 0.4026; 0.8433 0.8662 0.6534; 0.9047 0.8667 0.9035"}}, "notes_on_the_results": {"doubts": ["In LDA the band with the layers changing roles settled on another way than in r²SCAN+rVV10, so its top (54.1 meV per formula unit) isn't counted as this route's barrier."]}, "run_times": ["tighter r²SCAN+rVV10 relaxations of the phases in our DFT code, 15 runs (96 atoms): 54 to 102 s each on 8 vCPUs (AMD EPYC 9755).", "one route's r²SCAN+rVV10 relaxations and elastic bands in our DFT code, with starts and steps from PET-MAD, 5 runs (96 atoms): 511 to 1,399 s each on 8 vCPUs (AMD EPYC, AMD EPYC 9755).", "a search for paths with PET-MAD, and its r²SCAN+rVV10 saddles in our DFT code, 2 runs (96 atoms): 1,158 to 1,312 s each on 16 vCPUs (AMD EPYC).", "r²SCAN+rVV10 single points in our DFT code, with a search for lower electronic states and Bader charges (96 atoms): 2,487 s on 8 vCPUs (AMD EPYC 9755).", "the phases, bands and saddle relaxed again in r²SCAN, in our DFT code, with steps from PET-MAD (96 atoms): 2,772 s on 8 vCPUs (AMD EPYC 9755).", "tighter r²SCAN relaxations of the phases in our DFT code (96 atoms): 321 s on 8 vCPUs (AMD EPYC 9755).", "r²SCAN single points in our DFT code, with a search for lower electronic states (96 atoms): 1,026 s on 8 vCPUs (AMD EPYC 9755).", "the phases, bands and saddle relaxed again in PBEsol, in our DFT code, with steps from PET-MAD (96 atoms): 1,159 s on 8 vCPUs (AMD EPYC).", "tighter PBEsol relaxations of the phases in our DFT code (96 atoms): 288 s on 8 vCPUs (AMD EPYC 9755).", "PBEsol single points in our DFT code, with a search for lower electronic states (96 atoms): 265 s on 8 vCPUs (AMD EPYC 9755).", "the phases, bands and saddle relaxed again in LDA, in our DFT code, with steps from PET-MAD (96 atoms): 3,691 s on 8 vCPUs (AMD EPYC 9755).", "tighter LDA relaxations of the phases in our DFT code (96 atoms): 200 s on 8 vCPUs (AMD EPYC 9755).", "LDA single points in our DFT code, with a search for lower electronic states (96 atoms): 172 s on 8 vCPUs (AMD EPYC 9755).", "HSE06 single points in our DFT code, with a search for lower electronic states, 2 runs (96 atoms): 79 to 87 s each on one H100.", "r²SCAN+rVV10 single points in our DFT code, with a search for lower electronic states and Berry phases (96 atoms): 2,015 s on 8 vCPUs (AMD EPYC).", "r²SCAN single points in our DFT code, with a search for lower electronic states and Berry phases (96 atoms): 2,690 s on 8 vCPUs (AMD EPYC 9755).", "PBEsol single points in our DFT code, with a search for lower electronic states and Berry phases (96 atoms): 757 s on 8 vCPUs (AMD EPYC 9755).", "LDA single points in our DFT code, with a search for lower electronic states and Berry phases (96 atoms): 728 s on 8 vCPUs (AMD EPYC 9755).", "r²SCAN+rVV10 single points in our DFT code, with a search for lower electronic states, 3 runs (96 atoms): 225 to 420 s each on 8 vCPUs (AMD EPYC 9755)."]}